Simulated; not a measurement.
{"formula": "CaBiVO5", "space_group": "P2_1/c", "property": "relaxed structure and formation energy", "method": {"name": "r²SCAN", "program": "dft", "known_error": "On oxides and halides in our tests, it missed measured formation enthalpies by 0.07 eV per atom and volumes by 1% on average. Its competing phases and elements may have used any of our builds. Put on one zero, their energies agreed within 0.13 meV per atom in nine of ten, but about one magnetic run in fifty ended in another state."}, "notes": ["A learned potential took the relaxation's first steps, and DFT finished it. No distortion of lower symmetry was looked for, except any that an order of spins or orbitals brings, so the crystal may be unstable against one.", "The values with spin–orbit coupling rest on a further run, with no atom moved. All the others leave it out. In our tests on four compounds of Pb, formation energies lay 0.12 eV per atom below measured enthalpies on average without the coupling, and 0.03 below with it.", "The hull is built from a list of measured and predicted phases of these elements, in the same method. Most of those were relaxed by a learned potential and then loosely by DFT, which in a few left the potential's cell as it was.", "In our tests the cohesive energies of 22 transition metals missed by 0.4 eV per atom on average, and a compound carries its elements' errors in proportion.", "Without spin–orbit coupling, which lowers free atoms of Tl, Pb, Bi and Po, the cohesive energy is too high.", "A label such as O1 counts that element's sites, in the structure's order.", "The formation energy is relative to fcc Ca, rhombohedral Bi, bcc V and O₂ molecules.", "The relaxed crystal is itself among the listed phases, one from the Materials Project.", "With spin–orbit coupling a gap in r²SCAN is usually too narrow, so it needn't be nearer the real one than the gap without."], "caution": "Some of these results are doubtful; see the notes after them.", "structure": {"cell": {"a": 5.708, "b": 11.815, "c": 8.127, "beta": 109.83}, "sites": [["Ca", "4e", 0.0469, 0.0898, 0.1883], ["Bi", "4e", 0.4597, 0.0917, 0.8295], ["V", "4e", 0.3296, 0.6449, 0.0231], ["O", "4e", 0.1863, 0.7267, 0.5012], ["O", "4e", 0.2548, 0.5595, 0.1745], ["O", "4e", 0.2738, 0.0232, 0.0139], ["O", "4e", 0.2574, 0.5759, 0.8257], ["O", "4e", 0.3657, 0.1764, 0.405]], "relaxed_in": "r²SCAN", "before_relaxation": {"source": "a calculated one from the Alexandria database", "space_group": "P2_1/c", "cell": {"a": 5.829, "b": 11.869, "c": 8.297, "beta": 109.9}, "sites": [["Ca", "4e", 0.0469, 0.0875, 0.1877], ["Bi", "4e", 0.4648, 0.0927, 0.8334], ["V", "4e", 0.3326, 0.6448, 0.0283], ["O", "4e", 0.1867, 0.7251, 0.5002], ["O", "4e", 0.2481, 0.5583, 0.1741], ["O", "4e", 0.271, 0.0254, 0.0126], ["O", "4e", 0.2733, 0.5745, 0.8322], ["O", "4e", 0.3649, 0.1814, 0.3881]]}}, "values": {"formation_energy_eV_per_atom": -2.495, "energy_above_hull_meV_per_atom": 28, "cohesive_energy_eV_per_atom": 5.4, "band_gap_eV": 3.55, "gap_is_direct": false, "least_direct_gap_eV": 3.57, "density_g_per_cm3": 4.89, "volume_Å3_per_atom": 16.11, "magnetic_order": "none", "formation_energy_with_spin_orbit_eV_per_atom": -2.438, "band_gap_with_spin_orbit_eV": 3.44, "least_direct_gap_with_spin_orbit_eV": 3.49, "dimensions_of_bonding": 3, "is_polar": false, "nearest_neighbours_Å": {"V–O": 1.68, "Bi–O": 2.11, "Ca–O": 2.3}, "neighbours": {"Ca": "6 O at 2.30 to 2.41 Å [CaO₆ octahedron, angles 73 to 109°]", "Bi": "6 O (5 at 2.11 to 2.58 and 1 at 2.90 Å) [1 more O at 3.46 Å]", "V": "4 O at 1.68 to 1.75 Å [VO₄ tetrahedron, angles 104 to 112°]", "O1 and O4": "1 V at 1.70 to 1.72 Å, 1 Ca at 2.32 to 2.37 Å and 1 Bi at 2.37 to 2.58 Å", "O2": "1 V at 1.75 Å, 1 Bi at 2.27 Å and 1 Ca at 2.38 Å", "O3": "2 Bi at 2.11 and 2.26 Å and 2 Ca at 2.36 and 2.41 Å", "O5": "1 V at 1.68 Å, 1 Ca at 2.30 Å and 1 Bi at 2.90 Å"}, "shortest_distances_of_other_pairs_Å": {"Bi–V": 3.4, "Bi–Bi": 3.42, "Ca–Bi": 3.56, "Ca–V": 3.6, "Ca–Ca": 3.61}, "lowest_mixture_of_other_formulas": [{"formula": "Ca2BiVO6", "space_group": "Cmc2_1", "share_of_atoms": 0.417, "formation_energy_eV_per_atom": -2.703, "structure_is_from": "the Materials Project"}, {"formula": "Bi4V2O11", "space_group": "P2_1/c", "share_of_atoms": 0.354, "formation_energy_eV_per_atom": -1.881, "structure_is_from": "the Materials Project"}, {"formula": "Ca2V2O7", "space_group": "P-1", "share_of_atoms": 0.229, "formation_energy_eV_per_atom": -3.016, "structure_is_from": "the Materials Project"}], "energy_above_that_mixture_meV_per_atom": -11}, "measured": ["Measured on CaVBiO5 (Pbca): volume 14.78 Å³/atom (diffraction)."], "notes_on_the_results": {"notes": ["Through its 6 O, Ca shares edges with 1 Ca and 3 Bi, and corners with 2 Bi and 4 V. Through its 6 O, Bi shares edges with 3 Ca, 1 Bi and 1 V, and corners with 2 Ca and 2 V. Through its 4 O, V shares an edge with 1 Bi, and corners with 4 Ca and 2 Bi.", "The crystal lies 28 meV per atom above another structure of this formula, a measured one (COD 2002619) in space group Pbca. That structure has a formation energy of −2.522 eV per atom and 14.8 Å³ per atom, and is listed with 64 atoms in its primitive cell. On its own mesh of k-points, that structure's gap is 3.6 eV in r²SCAN.", "By learned potentials' estimate, a mixture with Bi₃VO₇ (from OQMD, space group P-1), which is large and not calculated here, lies about 3 meV per atom below the lowest calculated mixture of competing phases. The estimate rests on a structure that a learned potential relaxed, and DFT didn't.", "No moments survive from a start with parallel spins.", "The band gap is indirect, from a point near k = (0.04, 0, −0.43) to the zone-boundary point k = (0.5, 0, 0). The least direct gap lies at a point near k = (0.1, 0, −0.41). Here k is in the reciprocal axes of the conventional cell.", "Its band edges weren't searched for again with spin–orbit coupling, so its gap with that may be too wide.", "Without spin–orbit coupling, a wide gap in r²SCAN of an oxide of Bi is typically within about 10% of the measured edge of absorption."]}, "run_times": {"relaxation_and_ground_state": ["The learned potential PET-OMat, first guess at the structure, which DFT may not use (32 atoms): 7 s on 4 vCPUs (Intel Xeon).", "r²SCAN single point, 2 runs (32 atoms): 14 s (24 k-points, spin-polarised) and 20 s (90 k-points) on 16 vCPUs (AMD EPYC).", "r²SCAN single point (32 atoms, 12 k-points): 18 s on 4 vCPUs (AMD EPYC).", "r²SCAN relaxation (32 atoms, 24 k-points, 8 steps): 20 s on 16 vCPUs (AMD EPYC).", "r²SCAN single point with band energies, 3 runs (32 atoms, 24 k-points): from 14 s (bands at 22 k-points) to 17 s (bands at 42 k-points) on 16 vCPUs (AMD EPYC), summing to 45 s.", "r²SCAN+SOC single point with band energies (32 atoms, 12 k-points, bands at 14 k-points): 31 s on 16 vCPUs (AMD EPYC).", "Together these used 36 vCPU-minutes."]}}